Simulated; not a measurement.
{"formula": "FrZnVP6O18", "space_group": "P1", "property": "relaxed structure and formation energy", "method": {"name": "r²SCAN+U (U = 1 eV on V)", "program": "dft", "known_error": "On oxides and halides with a U in our tests, it missed measured formation enthalpies by 0.03 eV per atom and volumes by 1% on average."}, "notes": ["DFT took every step of the relaxation. No distortion of lower symmetry was looked for, except any that an order of spins or orbitals brings, so the crystal may be unstable against one.", "The values with spin–orbit coupling rest on a further run, with no atom moved and the spins started along c. All the others leave it out.", "The hull is built from a list of measured and predicted phases of these elements, in the same method. Most of those were relaxed by a learned potential and then loosely by DFT, which in a few left the potential's cell as it was.", "The energies of the metals with a U, and of O₂, F₂ and Cl₂, each have a shift that is fitted to measured formation enthalpies.", "A label such as P1 counts that element's sites, in the structure's order.", "Our list of phases has no other structure of this formula, so none was compared.", "Nearly all the compounds of Fr from which the hull is built are copies of like elements' compounds, so a missing competing phase is likelier than usual.", "Francium has no stable isotope, so this crystal is radioactive.", "In our tests on oxides, the gap in r²SCAN with a U missed measured ones by 0.5 eV on average, and was about as often too wide as too narrow.", "r²SCAN+U can choose the wrong magnetic order, or give one to a crystal that really has none."], "caution": "Some of these results are doubtful; see the notes after them.", "values": {"formation_energy_eV_per_atom": -2.435, "energy_above_hull_meV_per_atom": 0, "band_gap_eV": 1.77, "gap_is_direct": false, "least_direct_gap_eV": 1.84, "density_g_per_cm3": 3.34, "volume_Å3_per_atom": 14.99, "magnetic_order": "ferromagnetic", "kind_of_order_is_decided_in_this_method": false, "net_moment_μB_per_formula_unit": 2.0, "formation_energy_with_spin_orbit_eV_per_atom": -2.435, "band_gap_with_spin_orbit_eV": 1.77, "dimensions_of_bonding": 3, "is_polar": true, "nearest_neighbours_Å": {"P–O": 1.48, "V–O": 2.01, "Zn–O": 2.03, "Fr–O": 3.13}, "neighbours": {"Fr": "11 O at 3.13 to 3.98 Å [4 more O at 4.16 to 4.23 Å]", "Zn": "6 O at 2.03 to 2.08 Å [ZnO₆ octahedron, angles 85 to 95°]", "V": "6 O (3 at 2.01 and 3 at 2.02 Å) [VO₆ octahedron, angles 86 to 94°]", "P1, P2, P3, P4, P5 and P6": "4 O at 1.48 to 1.61 Å", "O1, O2, O14, O17 and O18": "2 P at 1.59 to 1.61 Å (133 to 139° apart)", "O3, O11 and O16": "1 P at 1.48 Å, 1 Zn at 2.03 to 2.06 Å (P–O–Zn 131 to 137°) and 1 Fr at 3.13 to 3.43 Å", "O4, O13 and O15": "1 P at 1.49 to 1.50 Å, 1 V at 2.01 to 2.02 Å (P–O–V 133 to 140°) and 1 Fr at 3.26 to 3.55 Å", "O5": "2 P at 1.59 and 1.60 Å (139° apart) and 1 Fr at 3.98 Å", "O6": "1 P at 1.51 Å, 1 V at 2.02 Å (P–O–V 132°) and 2 Fr at 3.54 and 3.86 Å", "O7": "1 P at 1.48 Å, 1 Zn at 2.08 Å (P–O–Zn 132°) and 2 Fr at 3.51 and 3.71 Å", "O8 and O12": "1 P at 1.48 Å and 1 Zn at 2.07 to 2.08 Å (P–O–Zn 133 to 134°)", "O9 and O10": "1 P at 1.50 Å and 1 V at 2.01 to 2.02 Å (P–O–V 140°)"}, "shortest_distances_of_other_pairs_Å": {"Fr–P": 3.75}, "lowest_mixture_of_other_formulas": [{"formula": "VP3O9", "space_group": "Cc", "share_of_atoms": 0.481, "formation_energy_eV_per_atom": -2.471, "structure_is_from": "the Materials Project"}, {"formula": "ZnP2O6", "space_group": "C2/c", "share_of_atoms": 0.333, "formation_energy_eV_per_atom": -2.318, "structure_is_from": "the Materials Project"}, {"formula": "FrPO3", "space_group": "P2_1/c", "share_of_atoms": 0.185, "formation_energy_eV_per_atom": -2.504, "structure_is_by_analogy": true}], "energy_above_that_mixture_meV_per_atom": -9}, "structure": {"cell": {"a": 6.342, "b": 8.481, "c": 8.446, "alpha": 104.78, "beta": 102.9, "gamma": 104.53}, "sites": [["Fr", "1a", -0.0274, 0.0133, 0.0097], ["Zn", "1a", 0.4593, 0.8334, 0.2644], ["V", "1a", 0.444, 0.2735, 0.8158], ["P", "1a", 0.3527, 0.6472, 0.854], ["P", "1a", 0.346, 0.8677, 0.6287], ["P", "1a", 0.5502, 0.2395, 0.4453], ["P", "1a", 0.5421, 0.4611, 0.2213], ["P", "1a", 0.9462, 0.3418, 0.7518], ["P", "1a", 0.9514, 0.7648, 0.3185], ["O", "1a", 0.0853, 0.5417, 0.8075], ["O", "1a", 0.0836, 0.8018, 0.5171], ["O", "1a", 0.1137, 0.7792, 0.217], ["O", "1a", 0.1069, 0.2405, 0.7665], ["O", "1a", 0.3594, 0.7055, 0.6897], ["O", "1a", 0.3773, 0.0192, 0.7814], ["O", "1a", 0.418, 0.8023, 0.006], ["O", "1a", 0.3958, 0.5715, 0.2143], ["O", "1a", 0.4077, 0.23, 0.5644], ["O", "1a", 0.4887, 0.5258, 0.8533], ["O", "1a", 0.4975, 0.0887, 0.2916], ["O", "1a", 0.5066, 0.8895, 0.5271], ["O", "1a", 0.4813, 0.3046, 0.0656], ["O", "1a", 0.5387, 0.4022, 0.3866], ["O", "1a", 0.7803, 0.3189, 0.8515], ["O", "1a", 0.7995, 0.8718, 0.3101], ["O", "1a", 0.8066, 0.5642, 0.266], ["O", "1a", 0.8165, 0.299, 0.5544]], "relaxed_in": "r²SCAN+U (U = 1 eV on V)", "before_relaxation": {"source": "a guess, made by putting other elements into another crystal's structure, with its cell estimated from like compounds, by learned potentials and a fit to DFT's volumes", "space_group": "P1", "cell": {"a": 6.431, "b": 8.54, "c": 8.556, "alpha": 104.43, "beta": 103.82, "gamma": 103.87}, "sites": [["Fr", "1a", 0, 0, 0], ["Zn", "1a", 0.4544, 0.8281, 0.2653], ["V", "1a", 0.4495, 0.2798, 0.8136], ["P", "1a", 0.3416, 0.6462, 0.8532], ["P", "1a", 0.3444, 0.8706, 0.6284], ["P", "1a", 0.5536, 0.2382, 0.4465], ["P", "1a", 0.554, 0.463, 0.2215], ["P", "1a", 0.9472, 0.3385, 0.7503], ["P", "1a", 0.9503, 0.7671, 0.3203], ["O", "1a", 0.0789, 0.536, 0.7969], ["O", "1a", 0.0839, 0.8127, 0.5197], ["O", "1a", 0.1104, 0.7785, 0.2213], ["O", "1a", 0.1117, 0.2412, 0.7704], ["O", "1a", 0.3493, 0.7118, 0.6959], ["O", "1a", 0.3864, 0.0268, 0.7763], ["O", "1a", 0.3951, 0.7938, 0.0066], ["O", "1a", 0.4057, 0.5712, 0.2181], ["O", "1a", 0.4186, 0.2452, 0.5684], ["O", "1a", 0.4838, 0.5291, 0.8531], ["O", "1a", 0.4871, 0.082, 0.299], ["O", "1a", 0.4983, 0.8795, 0.5254], ["O", "1a", 0.5009, 0.3153, 0.063], ["O", "1a", 0.5497, 0.3949, 0.3794], ["O", "1a", 0.7848, 0.3192, 0.8487], ["O", "1a", 0.7926, 0.868, 0.3047], ["O", "1a", 0.8145, 0.568, 0.2761], ["O", "1a", 0.8161, 0.2896, 0.5529]]}}, "notes_on_the_results": {"notes": ["The lowest orders that were compared lie within 1 meV per magnetic atom of each other, so in this method the crystal would order only below about 10 K, if at all, unless other pairs of spins couple more strongly.", "Through its 6 O, Zn shares corners with 6 P. Through its 6 O, V shares corners with 6 P. Through their 4 O, P1 to P4 each share corners with 1 Zn, 1 V and 2 P (P–O–P 133 to 139°). Through its 4 O, P5 shares corners with 2 V and 2 P (P–O–P 133°). Through its 4 O, P6 shares corners with 2 Zn and 2 P (P–O–P 134°). That count leaves out Fr.", "The formation energy is relative to bcc Fr (a calculated form, as the solid has never been made), hcp Zn, V's fitted energy, black P (measured enthalpies usually start from red P or else from white P, which lies higher) and O₂'s fitted energy.", "The magnetic order is undecided, since the lowest states are too close to rank with confidence.", "Occupations of the d shells' natural orbitals, out of 1 for each spin, with U = 1 eV on V: V, majority 0.99 × 2, 0.22, 0.21, 0.12 and minority 0.19, 0.18, 0.09, 0.07, 0.06.", "The electrons with a U may settle in several states, and this is the lowest that a search found in this cell.", "The band gap is indirect, from the zone-boundary point k = (0, 0.5, 0) to the zone-boundary point k = (−0.5, 0.5, 0.5). Both edges of the gap belong to the majority spin. The least direct gap within one spin lies at a point near k = (−0.23, 0.34, 0.11). Here k is in the reciprocal axes of the conventional cell."]}, "run_times": {"relaxation_and_ground_state": ["r²SCAN+U single point, 18 runs (spin-polarised): from 42 s (54 atoms, 9 k-points, light settings) to 14 min (54 atoms, 48 k-points) on 16 vCPUs, summing to 37 min.", "r²SCAN+U single point, 3 runs (27 atoms, light settings): from 76 s (12 k-points, spin-polarised) to 5.2 min (18 k-points) on 4 vCPUs (Intel Xeon), summing to 8.6 min.", "r²SCAN+U search for the lowest filling of the orbitals, 2 runs (27 atoms, 8 k-points, spin-polarised, light settings): 85 s to 9.9 min each on 4 vCPUs (Intel Xeon).", "r²SCAN+U relaxation (27 atoms, 36 k-points, spin-polarised, 17 steps): 23 min on 16 vCPUs (Intel Xeon).", "r²SCAN+U single point with band energies, 3 runs (27 atoms, spin-polarised): from 68 s (18 k-points, bands at 13 k-points) to 7.9 min (96 k-points, bands at 106 k-points) on 16 vCPUs (Intel Xeon), summing to 13 min.", "r²SCAN+U+SOC single point with band energies (27 atoms, 18 k-points, bands at 13 k-points): 6.4 min on 16 vCPUs (Intel Xeon).", "Together these used 22 vCPU-hours."]}}